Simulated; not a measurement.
{"formula": "ScFe2", "space_group": "P6_3/mmc", "property": "formation and cohesive energy", "units": {"formation energy": "eV per atom", "cohesive energy": "eV per atom"}, "notes": ["These energies are for 0 K, without zero-point motion, and without spin–orbit coupling unless their method names it.", "The starting structure is a calculated one from the Materials Project, with 12 atoms in the primitive cell.", "Each ground state has the lowest of a few collinear magnetic orders, which needn't be the real crystal's.", "A method without structure_from relaxed the crystal itself. Its time sums all of its runs on this crystal, with any search of magnetic orders. A method with structure_from starts from that ground state, whose runs its time leaves out, and so does one with relaxed_again_from, which then relaxes the crystal by its own method. Runs on elements and free atoms, which many crystals share, are mostly left out too. Machines differ, so like runs' times can differ severalfold. K-points are counted before symmetry."], "calculated": {"learned potentials": [{"method": "MACE-MPA-0 (a learned potential that was trained on PBE), at its own relaxed structure and not DFT's", "program": "UPET 0.3.1; MACE 0.3.16; ASE 3.30", "values": {"formation energy": -0.241}, "vCPU_hours": 0.43, "longest_run": "The learned potentials MACE-MPA-0, PET-MAD, PET-OMat and PET-OMATPES, relaxation in each (32 atoms): 46 s on 4 vCPUs (AMD EPYC)", "time_is_shared_with": ["PET-OMATPES", "PET-OMat"]}, {"method": "PET-OMat (a learned potential that was trained on PBE), at its own relaxed structure and not DFT's", "program": "UPET 0.3.1; MACE 0.3.16; ASE 3.30", "values": {"formation energy": -0.25}, "vCPU_hours": 0.43, "longest_run": "The learned potentials MACE-MPA-0, PET-MAD, PET-OMat and PET-OMATPES, relaxation in each (32 atoms): 46 s on 4 vCPUs (AMD EPYC)", "time_is_shared_with": ["PET-OMATPES", "MACE-MPA-0"]}, {"method": "PET-OMATPES (a learned potential that was trained on r²SCAN), at its own relaxed structure and not DFT's", "program": "UPET 0.3.1; MACE 0.3.16; ASE 3.30", "notes": ["In our tests against r²SCAN, PET-OMATPES's formation energies were typically 0.1 eV too high for each Fe (with a scatter of 0.15)."], "values": {"formation energy": -0.157}, "vCPU_hours": 0.43, "longest_run": "The learned potentials MACE-MPA-0, PET-MAD, PET-OMat and PET-OMATPES, relaxation in each (32 atoms): 46 s on 4 vCPUs (AMD EPYC)", "time_is_shared_with": ["PET-OMat", "MACE-MPA-0"]}], "the local density approximation": [{"method": "LDA", "program": "our DFT code", "notes": ["Its PAW files were made for PBE, and in tests two programs' LDA formation energies typically differed by 0.01 eV per atom, and by 0.02 in oxides."], "values": {"formation energy": -0.245}, "magnetic_order": "ferromagnetic", "vCPU_hours": 7.9, "longest_run": "Our DFT code, LDA single point (24 atoms, 160 k-points, spin-polarised, light settings): 6.0 min on 16 vCPUs (AMD EPYC)"}], "GGAs": [{"method": "AM05", "program": "VASP 6.6.1", "values": {"formation energy": -0.235}, "magnetic_order": "ferromagnetic", "notes_on_the_results": {"notes": ["Its formation energy is from hcp Sc (space group P6_3/mmc) and hcp Fe (space group P6_3/mmc, antiferromagnetic in AM05, unlike the real metal; AM05 puts this form 46 meV per atom lower than bcc Fe)."]}}, {"method": "BLYP", "program": "our DFT code", "values": {"formation energy": -0.3}, "magnetic_order": "ferromagnetic", "vCPU_hours": 6.0, "longest_run": "Our DFT code, BLYP single point (12 atoms, 245 k-points, spin-polarised, light settings): 5.8 min on 16 vCPUs (Intel Xeon)"}, {"method": "PBE", "program": "VASP 6.6.1", "values": {"formation energy": -0.258}, "magnetic_order": "ferromagnetic"}, {"method": "PBE", "program": "our DFT code", "values": {"formation energy": -0.257}, "magnetic_order": "ferromagnetic", "vCPU_hours": 4.2, "longest_run": "Our DFT code, PBE single point (12 atoms, 245 k-points, spin-polarised, light settings): 4.2 min on 16 vCPUs (AMD EPYC)"}, {"method": "PBEsol", "program": "our DFT code", "values": {"formation energy": -0.258}, "magnetic_order": "ferromagnetic", "vCPU_hours": 9.8, "longest_run": "Our DFT code, PBEsol single point (24 atoms, 160 k-points, spin-polarised, light settings): 16 min on 16 vCPUs (Intel Xeon)", "notes_on_the_results": {"notes": ["Its formation energy is from hcp Sc (space group P6_3/mmc) and hcp Fe (space group P6_3/mmc, antiferromagnetic in PBEsol, unlike the real metal; PBEsol puts this form 37 meV per atom lower than bcc Fe)."]}}, {"method": "PBEsol", "program": "VASP 6.6.1", "values": {"formation energy": -0.26}, "magnetic_order": "ferromagnetic", "notes_on_the_results": {"notes": ["Its formation energy is from hcp Sc (space group P6_3/mmc) and hcp Fe (space group P6_3/mmc, antiferromagnetic in PBEsol, unlike the real metal; PBEsol puts this form 36 meV per atom lower than bcc Fe)."]}}, {"method": "revPBE", "program": "our DFT code", "values": {"formation energy": -0.237}, "magnetic_order": "ferromagnetic", "vCPU_hours": 7.8, "longest_run": "Our DFT code, revPBE single point (24 atoms, 120 k-points, spin-polarised, light settings): 5.0 min on 16 vCPUs (AMD EPYC)", "notes_on_the_results": {"notes": ["Its formation energy is from hcp Sc (space group P6_3/mmc, ferromagnetic in revPBE, unlike the real metal) and ferromagnetic bcc Fe (space group Im-3m)."]}}, {"method": "RPBE", "program": "our DFT code", "values": {"formation energy": -0.231}, "magnetic_order": "ferromagnetic", "vCPU_hours": 7.9, "longest_run": "Our DFT code, RPBE single point (24 atoms, 120 k-points, spin-polarised, light settings): 9.2 min on 16 vCPUs (AMD EPYC)", "notes_on_the_results": {"notes": ["Its formation energy is from hcp Sc (space group P6_3/mmc, ferromagnetic in RPBE, unlike the real metal) and ferromagnetic bcc Fe (space group Im-3m)."]}}], "GGAs with dispersion forces": [{"method": "BEEF-vdW", "program": "VASP 6.6.1", "values": {"formation energy": -0.239}, "magnetic_order": "ferrimagnetic", "notes_on_the_results": {"notes": ["Its formation energy is from hcp Sc (space group P6_3/mmc, ferromagnetic in BEEF-vdW, unlike the real metal) and ferromagnetic bcc Fe (space group Im-3m)."]}}, {"method": "optB88-vdW", "program": "VASP 6.6.1", "values": {"formation energy": -0.303}, "magnetic_order": "ferromagnetic"}, {"method": "PBE+D3", "program": "our DFT code", "values": {"formation energy": -0.291}, "magnetic_order": "ferromagnetic", "vCPU_hours": 7.4, "longest_run": "Our DFT code, PBE+D3 single point (24 atoms, 160 k-points, spin-polarised, light settings): 6.5 min on 16 vCPUs (AMD EPYC)"}, {"method": "rev-vdW-DF2", "program": "VASP 6.6.1", "values": {"formation energy": -0.288}, "magnetic_order": "ferromagnetic"}, {"method": "revPBE+D3", "program": "our DFT code", "values": {"formation energy": -0.298}, "magnetic_order": "ferromagnetic", "vCPU_hours": 9.5, "longest_run": "Our DFT code, revPBE+D3 single point (24 atoms, 160 k-points, spin-polarised, light settings): 7.2 min on 16 vCPUs (Intel Xeon)"}, {"method": "rVV10", "program": "VASP 6.6.1", "values": {"formation energy": -0.269}, "magnetic_order": "ferromagnetic"}, {"method": "vdW-DF-cx", "program": "VASP 6.6.1", "values": {"formation energy": -0.281}, "magnetic_order": "ferromagnetic"}, {"method": "vdW-DF2", "program": "VASP 6.6.1", "values": {"formation energy": -0.296}, "magnetic_order": "ferromagnetic"}, {"method": "vdW-DF3-opt2", "program": "VASP 6.6.1", "values": {"formation energy": -0.293}, "magnetic_order": "ferromagnetic"}, {"method": "BEEF-vdW, with its ensemble's spread", "program": "VASP 6.6.1", "relaxed_again_from": "r²SCAN", "magnetic_order_of_its_ground_state": "ferrimagnetic", "uncertainty_of_the_calculation": {"formation energy": 0.06}, "values": {"formation energy": -0.239}}], "meta-GGAs": [{"method": "LAK", "program": "VASP 6.6.1", "values": {"formation energy": -0.065}, "magnetic_order": "ferrimagnetic", "notes_on_the_results": {"notes": ["Its formation energy is from hcp Sc (space group P6_3/mmc, ferromagnetic in LAK, unlike the real metal) and ferromagnetic bcc Fe (space group Im-3m)."]}}, {"method": "MS2", "program": "VASP 6.6.1", "notes": ["In our tests on magnetic metals, MS2's runs in VASP on one structure settled in states up to 0.17 eV per atom apart."], "values": {"formation energy": -0.134}, "magnetic_order": "ferromagnetic", "notes_on_the_results": {"notes": ["Its formation energy is from hcp Sc (space group P6_3/mmc, ferromagnetic in MS2, unlike the real metal) and ferromagnetic bcc Fe (space group Im-3m)."]}}, {"method": "revTPSS", "program": "VASP 6.6.1", "notes": ["In our tests this functional took one or more elements, which it isn't run on, to energies that seem too low by over 0.1 eV per atom. A compound could do the same."], "values": {"formation energy": -0.203}, "magnetic_order": "ferromagnetic"}, {"method": "r²SCAN", "program": "our DFT code", "values": {"formation energy": -0.146, "cohesive energy": 4.6}, "magnetic_order": "ferrimagnetic", "vCPU_hours": 2.2, "longest_run": "Our DFT code, r²SCAN single point (12 atoms, 245 k-points, spin-polarised, light settings): 80 s on 4 vCPUs (AMD EPYC)", "notes_on_the_results": {"notes": ["Its formation energy is from hcp Sc (space group P6_3/mmc, ferromagnetic in r²SCAN, unlike the real metal; the moments lower it by about 40 meV per atom) and ferromagnetic bcc Fe (space group Im-3m)."]}}, {"method": "r²SCAN", "program": "VASP 6.6.1", "values": {"formation energy": -0.145, "cohesive energy": 4.6}, "magnetic_order": "ferrimagnetic", "notes_on_the_results": {"notes": ["Its formation energy is from hcp Sc (space group P6_3/mmc, ferromagnetic in r²SCAN, unlike the real metal; the moments lower it by about 40 meV per atom) and ferromagnetic bcc Fe (space group Im-3m)."]}}, {"method": "r²SCAN", "program": "ABINIT 10.8.3", "values": {"formation energy": -0.146}, "magnetic_order": "ferrimagnetic", "notes_on_the_results": {"notes": ["Its formation energy is from hcp Sc (space group P6_3/mmc, ferromagnetic in r²SCAN, unlike the real metal; the moments lower it by about 40 meV per atom) and ferromagnetic bcc Fe (space group Im-3m)."]}}, {"method": "r²SCAN+D3", "program": "our DFT code", "values": {"formation energy": -0.159}, "magnetic_order": "ferrimagnetic", "vCPU_hours": 2.2, "longest_run": "Our DFT code, r²SCAN+D3 single point (24 atoms, 120 k-points, spin-polarised, light settings): 83 s on 16 vCPUs (Intel Xeon)", "notes_on_the_results": {"notes": ["Its formation energy is from hcp Sc (space group P6_3/mmc, ferromagnetic in r²SCAN+D3, unlike the real metal; the moments lower it by about 40 meV per atom) and ferromagnetic bcc Fe (space group Im-3m)."]}}, {"method": "r²SCAN+D4", "program": "our DFT code", "values": {"formation energy": -0.149}, "magnetic_order": "ferrimagnetic", "vCPU_hours": 2.2, "longest_run": "Our DFT code, r²SCAN+D4 single point (24 atoms, 120 k-points, spin-polarised, light settings): 87 s on 16 vCPUs (Intel Xeon)", "notes_on_the_results": {"notes": ["Its formation energy is from hcp Sc (space group P6_3/mmc, ferromagnetic in r²SCAN+D4, unlike the real metal; the moments lower it by about 40 meV per atom) and ferromagnetic bcc Fe (space group Im-3m)."]}}, {"method": "r²SCAN+rVV10", "program": "our DFT code", "values": {"formation energy": -0.145, "cohesive energy": 4.83}, "magnetic_order": "ferrimagnetic", "vCPU_hours": 1.9, "longest_run": "Our DFT code, r²SCAN+rVV10 relaxation (24 atoms, 128 k-points, spin-polarised, 7 steps): 98 s on 16 vCPUs (AMD EPYC)", "notes_on_the_results": {"notes": ["Its formation energy is from hcp Sc (space group P6_3/mmc, ferromagnetic in r²SCAN+rVV10, unlike the real metal; the moments lower it by about 40 meV per atom) and ferromagnetic bcc Fe (space group Im-3m)."]}}], "hybrid functionals": [{"method": "B3LYP", "program": "our DFT code", "values": {"formation energy": -0.127}, "magnetic_order": "ferrimagnetic", "vCPU_hours": 75, "longest_run": "Our DFT code, B3LYP relaxation (24 atoms, 54 k-points, spin-polarised, 6 steps): 61 min on 32 vCPUs (AMD EPYC)", "notes_on_the_results": {"notes": ["Its formation energy is from hcp Sc (space group P6_3/mmc, ferromagnetic in the lowest state that our search found in B3LYP, unlike the real metal) and ferromagnetic bcc Fe (space group Im-3m)."]}}, {"method": "HSE06", "program": "our DFT code", "values": {"formation energy": -0.073}, "magnetic_order": "ferrimagnetic", "vCPU_hours": 48, "longest_run": "Our DFT code, HSE06 relaxation (24 atoms, 54 k-points, spin-polarised, 6 steps): 46 min on 32 vCPUs (AMD EPYC)", "notes_on_the_results": {"notes": ["Its formation energy is from hcp Sc (space group P6_3/mmc, ferromagnetic in the lowest state that our search found in HSE06, unlike the real metal; the moments lower it by about 60 meV per atom) and ferromagnetic bcc Fe (space group Im-3m)."]}}, {"method": "HSE06+D3", "program": "our DFT code", "values": {"formation energy": -0.09}, "magnetic_order": "ferrimagnetic", "vCPU_hours": 33, "longest_run": "Our DFT code, HSE06+D3 relaxation (24 atoms, 54 k-points, spin-polarised, 6 steps): 25 min on 32 vCPUs (AMD EPYC)", "notes_on_the_results": {"notes": ["Its formation energy is from hcp Sc (space group P6_3/mmc, ferromagnetic in the lowest state that our search found in HSE06+D3, unlike the real metal; the moments lower it by about 60 meV per atom) and ferromagnetic bcc Fe (space group Im-3m)."]}}, {"method": "HSEsol", "program": "our DFT code", "values": {"formation energy": -0.068}, "magnetic_order": "ferrimagnetic", "vCPU_hours": 36, "longest_run": "Our DFT code, HSEsol relaxation (24 atoms, 54 k-points, spin-polarised, 7 steps): 30 min on 32 vCPUs (AMD EPYC)", "notes_on_the_results": {"notes": ["Its formation energy is from hcp Sc (space group P6_3/mmc, ferromagnetic in the lowest state that our search found in HSEsol, unlike the real metal) and ferromagnetic bcc Fe (space group Im-3m)."]}}, {"method": "PBE0", "program": "our DFT code", "values": {"formation energy": -0.072}, "magnetic_order": "ferrimagnetic", "vCPU_hours": 77, "longest_run": "Our DFT code, PBE0 relaxation (24 atoms, 54 k-points, spin-polarised, 5 steps): 63 min on 32 vCPUs (Intel Xeon)", "notes_on_the_results": {"notes": ["Its formation energy is from hcp Sc (space group P6_3/mmc, ferromagnetic in the lowest state that our search found in PBE0, unlike the real metal) and ferromagnetic bcc Fe (space group Im-3m)."]}}, {"method": "r²SCAN0", "program": "our DFT code", "values": {"formation energy": -0.076}, "magnetic_order": "ferrimagnetic", "vCPU_hours": 106, "longest_run": "Our DFT code, r²SCAN0 relaxation (24 atoms, 54 k-points, spin-polarised, 9 steps): 1.9 h on 32 vCPUs (AMD EPYC)", "notes_on_the_results": {"notes": ["Its formation energy is from hcp Sc (space group P6_3/mmc, ferromagnetic in the lowest state that our search found in r²SCAN0, unlike the real metal) and ferromagnetic bcc Fe (space group Im-3m)."]}}, {"method": "r²SCANh", "program": "our DFT code", "values": {"formation energy": -0.089}, "magnetic_order": "ferrimagnetic", "vCPU_hours": 51, "longest_run": "Our DFT code, r²SCANh relaxation (24 atoms, 54 k-points, spin-polarised, 6 steps): 47 min on 32 vCPUs (Intel Xeon)", "notes_on_the_results": {"notes": ["Its formation energy is from hcp Sc (space group P6_3/mmc, ferromagnetic in the lowest state that our search found in r²SCANh, unlike the real metal; the moments lower it by about 75 meV per atom) and ferromagnetic bcc Fe (space group Im-3m)."]}}], "the RPA": [{"method": "RPA", "program": "VASP 6.6.1", "structure_from": "r²SCAN", "magnetic_order_of_its_ground_state": "ferrimagnetic", "uncertainty_of_the_calculation": {"formation energy": 0.07, "cohesive energy": 0.42}, "notes": ["In our two tests on magnetic alloys the RPA was no surer than r²SCAN.", "The RPA's orbitals, r²SCAN's and not PBEsol's, were chosen here partly because they matched measured energies and volumes slightly better, in tests that may have included this crystal."], "values": {"formation energy": -0.19, "cohesive energy": 4.32}}]}, "without_a_value": [{"methods": ["optB86b-vdW in VASP"], "why": "It ran, and gave no value of this that we count. Its report says: Elemental Fe couldn't be calculated in optB86b-vdW, so there is no formation energy."}, {"methods": ["PBE+U in our DFT code"], "why": "Our set-up doesn't run it: PBE+U's Hubbard U and elements' energies were fitted to oxides, and don't hold in an alloy."}, {"methods": ["SCAN in VASP"], "why": "Our set-up doesn't run it."}, {"methods": ["r²SCAN-L in VASP"], "why": "Our set-up doesn't run it."}, {"methods": ["OFR2 in VASP"], "why": "Our set-up doesn't run it."}, {"methods": ["AFQMC on cohesion, on r²SCAN in our DFT code"], "why": "Our set-up doesn't run it: As it's set up here, AFQMC walks closed shells at one k-point, so it takes only an insulator without moments, and this crystal isn't one."}, {"methods": ["diffusion Monte Carlo on cohesion, on r²SCAN in our DFT code"], "why": "Our set-up doesn't run it: As it's set up here, diffusion Monte Carlo takes only an insulator without moments, and this crystal isn't one."}]}